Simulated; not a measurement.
{"formula": "Y3AuTe2", "space_group": "Fddd", "property": "relaxed structure and formation energy", "method": {"name": "r²SCAN+rVV10", "program": "our DFT code"}, "notes": ["A learned potential took the relaxation's first steps, and DFT finished it. No distortion of lower symmetry was looked for, except any that an order of spins or orbitals brings, so the crystal may be unstable against one.", "The values with spin–orbit coupling rest on a further run, with no atom moved. All the others leave it out. In our tests on six compounds, our DFT code and VASP differed by 0.01 eV per atom on average in the coupling's effect on the formation energy.", "The hull is built from a list of measured and predicted phases of these elements, in the same method. Most of those were relaxed by a learned potential and then loosely by DFT, which in a few left the potential's cell as it was.", "In our tests the cohesive energies of 22 transition metals missed by 0.4 eV per atom on average, and a compound carries its elements' errors in proportion.", "The states at the Fermi level are averaged over about 0.1 eV.", "A label such as Y1 counts that element's sites, in the structure's order.", "The formation energy is relative to hcp Y (ferromagnetic in r²SCAN+rVV10, unlike the real metal; the moments lower that metal by about 40 meV per Y atom), fcc Au and trigonal Te.", "Our list of phases has no other structure of this formula, so none was compared."], "structure": {"origin_choice": 2, "cell": {"a": 8.725, "b": 12.165, "c": 25.472}, "sites": [["Y", "16e", 0.3528, 0.125, 0.125], ["Y", "32h", 0.1137, 0.3644, 0.2125], ["Au", "16g", 0.125, 0.125, 0.0415], ["Te", "16g", 0.125, 0.125, 0.3785], ["Te", "16g", 0.125, 0.125, 0.545]], "relaxed_in": "r²SCAN+rVV10", "before_relaxation": {"source": "a calculated one from the Alexandria database", "space_group": "Fddd", "origin_choice": 2, "cell": {"a": 8.745, "b": 12.241, "c": 25.71}, "sites": [["Y", "16e", 0.3553, 0.125, 0.125], ["Y", "32h", 0.1147, 0.3658, 0.2119], ["Au", "16g", 0.125, 0.125, 0.0415], ["Te", "16g", 0.125, 0.125, 0.3784], ["Te", "16g", 0.125, 0.125, 0.5449]]}}, "values": {"formation_energy_eV_per_atom": -1.344, "energy_above_hull_meV_per_atom": 45, "cohesive_energy_eV_per_atom": 4.99, "band_gap_eV": 0.0, "states_at_fermi_level_per_eV_per_atom": 0.7, "unenhanced_sommerfeld_coefficient_mJ_per_K2_per_mol_of_atoms": 1.65, "density_g_per_cm3": 7.06, "volume_Å3_per_atom": 28.16, "magnetic_order": "none", "formation_energy_with_spin_orbit_eV_per_atom": -1.362, "band_gap_with_spin_orbit_eV": 0.0, "states_at_fermi_level_with_spin_orbit_per_eV_per_atom": 0.67, "dimensions_of_bonding": 3, "is_polar": false, "nearest_neighbours_Å": {"Y–Au": 2.9, "Y–Te": 3.05}, "neighbours": {"Y1": "2 Au at 2.91 Å and 4 Te (2 at 3.05 and 2 at 3.13 Å)", "Y2": "2 Au at 2.90 and 2.92 Å and 4 Te at 3.10 to 3.18 Å", "Au": "6 Y (2 at 2.90, 2 at 2.91 and 2 at 2.92 Å) [octahedron, angles 85 to 93°]", "Te1": "6 Y (2 at 3.05, 2 at 3.12 and 2 at 3.13 Å) [TeY₆ octahedron, angles 84 to 96°]", "Te2": "6 Y (2 at 3.10, 2 at 3.13 and 2 at 3.18 Å) [TeY₆ octahedron, angles 83 to 99°]"}, "shortest_distances_of_other_pairs_Å": {"Y–Y": 3.92}, "lowest_mixture_of_other_formulas": [{"formula": "Y6AuTe5", "space_group": "C2/m", "share_of_atoms": 0.8, "formation_energy_eV_per_atom": -1.502, "structure_is_from": "Alexandria"}, {"formula": "YAu", "space_group": "Cmcm", "share_of_atoms": 0.2, "formation_energy_eV_per_atom": -0.939, "structure_is_from": "the Materials Project"}], "energy_above_that_mixture_meV_per_atom": 45}, "notes_on_the_results": {"notes": ["Through its 4 Te, each Y shares edges with 5 Y, and corners with 10 Y (Y–Te–Y 83 to 177°). That count leaves out Au.", "No lower state came from starting with parallel or opposed spins."], "on_the_method": {"known_error": "On compounds with a large volume per atom in our tests, it missed measured formation enthalpies by 0.06 eV per atom and volumes by 1.7% on average. Its competing phases and elements may have used any of our builds. Put on one zero, their energies agreed within 0.13 meV per atom in nine of ten, but about one magnetic run in fifty ended in another state."}}, "run_times": {"relaxation_and_ground_state": ["The learned potential PET-MAD, first guess at the structure, which DFT may not use (24 atoms): 13 s on 4 vCPUs (Intel Xeon).", "Our DFT code, r²SCAN+rVV10 single point, 14 runs: from 12 s (24 atoms, 48 k-points, light settings) to 2.6 min (48 atoms, 24 k-points, spin-polarised, light settings) on 16 vCPUs (Intel Xeon), summing to 10 min.", "Our DFT code, r²SCAN+rVV10 relaxation (24 atoms, 75 k-points, 5 steps): 34 s on 16 vCPUs (Intel Xeon).", "Our DFT code, r²SCAN+rVV10 single point with band energies (24 atoms, 96 k-points, bands at 73 k-points): 74 s on 16 vCPUs (Intel Xeon).", "Our DFT code, r²SCAN+rVV10 single point with density of states (24 atoms, 32 k-points, 256-point k-mesh for the density of states): 34 s on 16 vCPUs (Intel Xeon).", "Our DFT code, r²SCAN+rVV10+SOC single point with density of states (24 atoms, 32 k-points, 256-point k-mesh for the density of states): 96 s on 16 vCPUs (Intel Xeon).", "Together these used 3.8 vCPU-hours."]}}